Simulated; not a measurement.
{"formula": "SiO2", "space_group": "P4_12_12", "property": "phonon spectrum", "method": {"name": "harmonic phonons by finite displacements in r²SCAN", "program": "The DFT code for the forces and phonopy 4.13 for the interpolation, with our own scripts for the force constants and sums", "known_error": "In our tests of r²SCAN on insulators without moments, the highest optical frequency at Γ, without any longitudinal shift, was typically 1.3% from the measured one (91 crystals) and the entropy at 298 K 1.2% (62), with nine in ten within about 6 and 4%, but one soft polar mode was 30% too low."}, "notes": ["The force constants are from frozen waves at 8 distinct wavevectors, on a superlattice that is at least 13 Å across.", "The LO–TO splitting is from Born charges and ε∞ found by perturbation theory with r²SCAN.", "The optical frequencies at Γ are without the shift of the longitudinal modes.", "The sums over the modes are given whether or not the crystal survives to each temperature, and leave out anharmonicity and thermal expansion.", "An instability between the calculated wavevectors could be missed, as could a weak one to a uniform strain.", "The Debye temperature is that of a Debye spectrum with the same mean frequency, and can lie far from the usual one, which rests on the sound waves.", "The dispersion's lines are in the reciprocal axes of the conventional cell, and run from Γ up to the wave that doubles the primitive cell. A point with * is interpolated, which is least sure for the lowest branches, and can make a real mode imaginary. At ζ = 0 the longitudinal modes have their shift for that direction.", "The remaining notes are on the crystal's structure and ground state.", "A real form can lie above another if it is made at high pressure or temperature. DFT can also misrank two forms, as r²SCAN puts rutile above anatase, and hcp Co above bcc.", "The gap in r²SCAN is typically 20 to 30% too narrow, by our tests."], "caution": "The crystal's structure or ground state is in some doubt; see the notes after the results.", "structure": {"cell": {"a": 4.982, "c": 6.921}, "sites": [["Si", "4a", 0.1979, 0.1979, 0], ["O", "8b", 0.1086, 0.7617, 0.4311]], "relaxed_in": "r²SCAN", "starting_structure": "a calculated one from the Materials Project"}, "values": {"has_imaginary_modes": false, "highest_frequency_cm-1": 1246, "optical_frequencies_at_gamma_cm-1": [49, 120, 152, 152, 229, 273, 273, 283, 293, 366, 378, 382, 382, 420, 445, 470, 470, 495, 617, 617, 782, 786, 787, 793, 793, 1081, 1084, 1084, 1085, 1088, 1134, 1199, 1199], "highest_longitudinal_frequency_at_gamma_cm-1": 1246, "frequencies_at_zone_boundary_cm-1": {"M": [41, 41, 58, 58, 247, 247, 252, 252, 328, 328, 328, 328, 356, 356, 359, 359, 395, 395, 406, 406, 623, 623, 632, 632, 815, 815, 823, 823, 1082, 1082, 1085, 1085, 1196, 1196, 1200, 1200], "R": [41, 41, 42, 42, 164, 164, 258, 258, 293, 293, 306, 306, 331, 331, 402, 402, 433, 433, 460, 460, 503, 503, 739, 739, 792, 792, 798, 798, 1084, 1084, 1085, 1085, 1188, 1188, 1193, 1193], "X": [74, 74, 144, 144, 167, 167, 215, 215, 240, 240, 329, 329, 347, 347, 396, 396, 432, 432, 460, 460, 532, 532, 712, 712, 787, 787, 818, 818, 1083, 1083, 1086, 1086, 1176, 1176, 1209, 1209], "Z": [88, 88, 95, 95, 158, 158, 160, 160, 225, 225, 335, 335, 350, 350, 383, 383, 442, 442, 465, 465, 550, 550, 726, 726, 783, 783, 808, 808, 1082, 1082, 1085, 1085, 1160, 1160, 1224, 1224], "A": [132, 132, 132, 132, 194, 194, 194, 194, 337, 337, 337, 337, 370, 370, 370, 370, 400, 400, 400, 400, 615, 615, 615, 615, 827, 827, 827, 827, 1084, 1084, 1084, 1084, 1195, 1195, 1195, 1195]}, "dispersion_cm-1": {"(ζ, 0, 0)": {"ζ = 0": [0, 0, 0, 49, 120, 152, 153, 229, 273, 273, 283, 293, 366, 378, 382, 388, 420, 445, 470, 495, 531, 617, 628, 782, 786, 787, 793, 793, 1081, 1084, 1085, 1088, 1134, 1191, 1199, 1246], "ζ = 1/4*": [50, 59, 92, 98, 151, 161, 202, 232, 243, 271, 271, 318, 345, 362, 381, 410, 436, 439, 458, 483, 524, 578, 655, 764, 787, 791, 801, 810, 1082, 1085, 1085, 1087, 1150, 1188, 1199, 1235], "ζ = 1/2": [74, 74, 144, 144, 167, 167, 215, 215, 240, 240, 329, 329, 347, 347, 396, 396, 432, 432, 460, 460, 532, 532, 712, 712, 787, 787, 818, 818, 1083, 1083, 1086, 1086, 1176, 1176, 1209, 1209]}, "(ζ, ζ, 0)": {"ζ = 0": [0, 0, 0, 49, 120, 152, 153, 229, 273, 273, 283, 293, 366, 378, 382, 388, 420, 445, 470, 495, 531, 617, 628, 782, 786, 787, 793, 793, 1081, 1084, 1085, 1088, 1134, 1191, 1199, 1246], "ζ = 1/4": [35, 49, 120, 143, 171, 200, 202, 207, 240, 290, 312, 313, 341, 351, 378, 404, 420, 437, 440, 464, 555, 614, 618, 730, 798, 802, 812, 815, 1082, 1083, 1085, 1087, 1161, 1193, 1195, 1230], "ζ = 1/2": [41, 41, 58, 58, 247, 247, 252, 252, 328, 328, 328, 328, 356, 356, 359, 359, 395, 395, 406, 406, 623, 623, 632, 632, 815, 815, 823, 823, 1082, 1082, 1085, 1085, 1196, 1196, 1200, 1200]}, "(0, 0, ζ)": {"ζ = 0": [0, 0, 0, 49, 120, 152, 152, 229, 273, 273, 283, 303, 366, 378, 382, 382, 420, 445, 470, 470, 539, 617, 617, 782, 786, 793, 793, 809, 1081, 1084, 1084, 1085, 1134, 1199, 1199, 1235], "ζ = 1/4*": [51, 60, 69, 88, 118, 135, 180, 207, 222, 265, 312, 314, 361, 369, 380, 385, 426, 452, 459, 473, 541, 574, 672, 767, 785, 786, 802, 809, 1082, 1083, 1085, 1085, 1142, 1181, 1213, 1232], "ζ = 1/2": [88, 88, 95, 95, 158, 158, 160, 160, 225, 225, 335, 335, 350, 350, 383, 383, 442, 442, 465, 465, 550, 550, 726, 726, 783, 783, 808, 808, 1082, 1082, 1085, 1085, 1160, 1160, 1224, 1224]}}, "density_of_states": {"bin_width_cm-1": 100, "percent_of_modes": [7, 10, 12, 15, 12, 5, 3, 6, 7, 0, 11, 7, 4]}, "mean_frequency_cm-1": 566, "mean_frequency_by_element_cm-1": {"Si": 611, "O": 543}, "debye_temperature_of_the_mean_frequency_K": 1085, "widest_gap_cm-1": 251, "branch_groups": [{"branches": 20, "range_cm-1": [0, 495], "kinetic_energy_percent": {"O": 76, "Si": 24}}, {"branches": 8, "range_cm-1": [503, 830], "kinetic_energy_percent": {"Si": 69, "O": 31}}, {"branches": 4, "range_cm-1": [1081, 1088], "kinetic_energy_percent": {"O": 76, "Si": 24}}, {"branches": 4, "range_cm-1": [1134, 1246], "kinetic_energy_percent": {"O": 80, "Si": 20}}], "zero_point_energy_meV_per_atom": 105.2, "vibrational_free_energy_meV_per_atom": {"50 K": 105, "100 K": 104, "200 K": 97, "298 K": 85, "600 K": 19, "1000 K": -117}, "vibrational_entropy_J_per_K_mol_atoms": {"50 K": 1.3, "100 K": 3.7, "200 K": 9.2, "298 K": 14.3, "600 K": 26.8, "1000 K": 38.1}, "isochoric_heat_capacity_J_per_K_mol_atoms": {"50 K": 2.2, "100 K": 5.3, "200 K": 10.9, "298 K": 14.7, "600 K": 20.7, "1000 K": 23.2}, "isochoric_specific_heat_at_298_K_J_per_g_K": 0.733, "mean_on_site_force_constant_N_per_m": {"Si": 795, "O": 419}, "rms_displacement_along_one_axis_at_298_K_Å": {"Si": 0.087, "O": 0.126}, "rms_displacement_along_one_axis_at_0_K_Å": {"Si": 0.044, "O": 0.063}, "rms_displacement_by_axis_at_298_K_Å": {"Si": {"c": 0.088, "perpendicular to c": 0.086}, "O": {"c": 0.116, "perpendicular to c": 0.13}}}, "measured": ["The measured heat capacity is 14.98 J/(K·mol of atoms), at 298 K (assessed by Robie and Hemingway, U.S. Geological Survey Bulletin 2131, 1995).", "The measured standard entropy is 14.47 J/(K·mol of atoms), at 298 K (assessed by Robie and Hemingway, U.S. Geological Survey Bulletin 2131, 1995).", "The measured highest infrared-active phonon that isn't an LO mode is 1196 cm⁻¹, by infrared spectroscopy, on a powder (quoted by Coh and Vanderbilt, arXiv:0806.3737, 2008).", "A measured heat capacity is at constant pressure, and so tends to lie above one at constant volume. It also includes any share of the spins and of the conduction electrons.", "A measured entropy includes any share of the spins and of the conduction electrons, and what expansion adds, which a value at a fixed volume leaves out.", "A measured frequency includes anharmonicity, which a harmonic one leaves out, and a mode that the measurement doesn't see can lie higher.", "Measured: Debye temperature 475 K (cristobalite, low-temperature limit).", "Measured: Debye temperature 475 K (α-cristobalite, calorimetric, low-temperature limit, approximate).", "Measured: heat capacity 45 J/(mol K), or 15 J/(K·mol of atoms) (low cristobalite, 298 K).", "Measured: heat capacity 45 J/(mol K) (low cristobalite, 298 K).", "Measured: heat capacity 10.56 cal/(mol K) (cristobalite (low-temperature form), 298 K).", "Measured: highest zone-centre phonon 1196 cm⁻¹ (powder, infrared spectroscopy).", "Measured: standard entropy 43.4 J/(mol K) (α-cristobalite, 298 K).", "Measured: standard entropy 10.38 cal/(mol K) (low-cristobalite, 298 K).", "Measured: standard entropy 10.35 cal/(mol K) (cristobalite (low-temperature form))."], "ground_state": {"method": "r²SCAN", "program": "dft", "energy_above_hull_meV_per_atom": 7, "magnetic_order": "none"}, "notes_on_the_results": {"notes": ["The zone's boundary is listed only where a wave doubles the cell. The softest mode there has 76% of its kinetic energy on O and 24% on Si. O moves furthest.", "The remaining notes are on the crystal's structure and ground state.", "The crystal's relaxation began in space group P2_12_12_1 with 24 atoms in the primitive cell, and ended within 0.03 Å of the higher symmetry of space group P4_12_12.", "The crystal lies 7 meV per atom above another structure of this formula, a measured one (COD 9005017) in space group P3_221."]}, "run_times": {"this_property": ["r²SCAN single point, 44 runs: from 8 s (12 atoms, 64 k-points) to 23 s (24 atoms, 32 k-points) on 4 vCPUs (AMD EPYC), summing to 13 min.", "r²SCAN single point, 19 runs (48 atoms, 16 k-points): 10 to 18 s each on 16 vCPUs (AMD EPYC), summing to 4.7 min.", "r²SCAN DFPT permittivity and Born charges with their ground state (12 atoms, 64 k-points, further k-points of its own for the field's response): 7 s on 16 vCPUs (AMD EPYC).", "phonopy, phonon spectrum and thermal properties from given force constants (12 atoms): 2 s on 4 vCPUs (AMD EPYC).", "phonopy, phonon density of states from given force constants (12 atoms): 2 s on 4 vCPUs (AMD EPYC).", "phonopy, phonon dispersion from given force constants (12 atoms): 2 s on 4 vCPUs (AMD EPYC).", "Together these used 2.2 vCPU-hours."]}}